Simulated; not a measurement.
{"series": "N2* → 2 N* on tetragonal WSi₂(112)", "what_changes": "the layer that covers the face", "about": "These values are gathered from the members' own records, and the series may have further members that aren't given here. A pair of members is compared in the methods that have both. The methods disagree on it if two put it in opposite orders, each by more than any stated margin, and it's otherwise too close to tell if one is within that margin. Signs are counted likewise. A percentage is null where the mean size is within the margin. Agreement between methods doesn't show that they're right.", "quantities": [{"quantity": "the top above the free molecule, in eV", "methods_and_checks": ["Plane-wave PAW DFT. rev-vdW-DF2 made the structures and vibrations, from starts that learned potentials proposed, and r²SCAN+rVV10, optB88-vdW and RPBE are single points on those structures. optB88-vdW is close kin to rev-vdW-DF2, so their agreement shows little. RPBE has no dispersion, so it binds large fragments too weakly, to the slab and to each other. A star marks what is adsorbed. Energies are electronic, with no zero-point energy unless they say so. PET-MAD ran with D3 dispersion. A covered cell keeps its whole layer, and no barrier to getting through that is counted. Against 15 barriers of small molecules on Ru, Rh, Ir and NiAl, derived from measurements (three are those of functionals that match molecular beams, one of them RPBE), the mean absolute error was 0.41 eV (46% of the mean size) in rev-vdW-DF2, 0.50 (55%) in r²SCAN+rVV10, 0.35 (39%) in optB88-vdW and 0.16 (18%) in RPBE. On average rev-vdW-DF2 put the 7 from the gas 0.56 eV (77%) too low, the 5 splittings on the surface 0.29 eV (31%) too low and the 3 recombinations 0.28 eV (22%) too high. In rev-vdW-DF2, 29 differences between them of over 0.2 eV (0.87 on average) were 58% off, and 86% had the right sign. So rev-vdW-DF2 missed our pass mark (0.2 eV and 25%, with differences under 50% off and 85% right in sign). RPBE met it. Trends between faces are barely tested. No measured case had a halogen, a precursor or a large ligand, or was on Mo or a silicide. That check is of clean faces. Among spectators only two values were checked, water's binding among O on Ru and CO's barrier to burning among O on Rh (with 0.44 of a layer, against the measured 0.5), and the mean absolute error was 0.18 eV (20% of the mean size) in rev-vdW-DF2, 0.33 (37%) in r²SCAN+rVV10, 0.18 (21%) in optB88-vdW and 0.27 (30%) in RPBE. These are too few for a pass."], "members": [{"member": "none", "rev-vdW-DF2": 0.9, "r²SCAN+rVV10": 0.89, "optB88-vdW": 0.89, "RPBE": 1.68}, {"member": "Si*, 18 in the cell, or 14.5 a nm²", "note": "Its own record lists doubts.", "rev-vdW-DF2": 0.68, "r²SCAN+rVV10": 0.45, "optB88-vdW": 0.57, "RPBE": 1.48}], "agreement": {"margin": 0.05, "all methods but RPBE": {"on_each_member's_sign": {"agree": 2, "disagree": 0}, "on_each_pair's_order": {"agree": 1, "disagree": 0}}, "all methods": {"on_each_member's_sign": {"agree": 2, "disagree": 0}, "on_each_pair's_order": {"agree": 1, "disagree": 0}}, "r²SCAN+rVV10 against rev-vdW-DF2": {"on_each_member's_sign": {"agree": 2, "disagree": 0}, "on_each_pair's_order": {"agree": 1, "disagree": 0}, "mean_difference": -0.12, "mean_absolute_difference_as_percent_of_the_mean_size": 15.2, "mean_absolute_difference_in_changes_between_members_as_percent_of_their_mean_size": 100.0}, "optB88-vdW against rev-vdW-DF2": {"on_each_member's_sign": {"agree": 2, "disagree": 0}, "on_each_pair's_order": {"agree": 1, "disagree": 0}, "mean_difference": -0.06, "mean_absolute_difference_as_percent_of_the_mean_size": 7.6, "mean_absolute_difference_in_changes_between_members_as_percent_of_their_mean_size": 45.5}, "RPBE against rev-vdW-DF2": {"on_each_member's_sign": {"agree": 2, "disagree": 0}, "on_each_pair's_order": {"agree": 1, "disagree": 0}, "mean_difference": 0.79, "mean_absolute_difference_as_percent_of_the_mean_size": 100.0, "mean_absolute_difference_in_changes_between_members_as_percent_of_their_mean_size": 9.1}}}]}